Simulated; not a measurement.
{"formula": "Mg2Zn3SeS4", "space_group": "I-4m2", "property": "Seebeck coefficient against doping and temperature", "of": {"carriers": "electrons"}, "method": {"name": "Boltzmann equation at a constant relaxation time, on HSE06's bands with spin–orbit coupling, as our own script fitted them to its levels and r²SCAN's", "program": "The DFT code and BoltzTraP2 26.3.1", "known_error": "In our only tests with gaps over 1 eV in r²SCAN, on three oxides and TiCoSb, whose gaps reach 2.2 eV, it fell short of all 14 measured coefficients, typically by a third."}, "notes": ["BoltzTraP2 interpolated the bands from 193 k-points that symmetry leaves distinct, and misses further points near the edges by about 4 meV.", "Each mass is that of one parabolic band with as many electrons and the same conductivity or Seebeck coefficient.", "The values without an axis are for grains of all orientations side by side.", "While one sign of carrier conducts, the coefficient depends on how the relaxation time changes with energy, and not on its length. The second set of values has scattering in proportion to the density of states, which in doped crystals missed measurements by more, nearly always falling short, and sometimes had the wrong sign.", "The highest power factor is sought among the dopings of 10¹⁷ to 10²¹ per cm³ that give the coefficient the carriers' own sign, and leave the Fermi level within 0.5 eV of the gap.", "Doping only moves the Fermi level in the static crystal's bands, which is crude at 10²¹ per cm³. Phonon drag and polarons are left out, and whether the crystal can be so doped or so heated isn't calculated.", "The remaining notes are on the crystal's structure and ground state.", "The gap in r²SCAN is typically 20 to 30% too narrow, by our tests."], "caution": "Some of these results are doubtful; see the notes after them.", "values": {"net_doping_per_cm3": [1e+18, 1e+19, 1e+20, 1e+21], "seebeck_coefficient_microvolt_per_K": {"300 K": [-299, -125, -33, null], "600 K": [-389, -200, -65, null], "900 K": [-443, -250, -93, null]}, "seebeck_coefficient_with_scattering_by_density_of_states_microvolt_per_K": {"300 K": [-250, -89, -15, null], "600 K": [-338, -153, -32, null], "900 K": [-389, -198, -50, null]}, "seebeck_coefficient_by_axis_microvolt_per_K": {"a": {"300 K": [-299, -125, -33, null], "600 K": [-389, -200, -64, null], "900 K": [-444, -250, -95, null]}, "c": {"300 K": [-299, -125, -34, null], "600 K": [-389, -200, -65, null], "900 K": [-443, -250, -91, null]}}, "conductivity_over_relaxation_time_1e18_per_ohm_m_s": {"300 K": [0.12, 1.2, 10, null], "600 K": [0.12, 1.2, 10, null], "900 K": [0.11, 1.1, 9.9, null]}, "conductivity_over_relaxation_time_by_axis_1e18_per_ohm_m_s": {"a": {"300 K": [0.13, 1.2, 10, null], "600 K": [0.12, 1.2, 10, null], "900 K": [0.11, 1.1, 9.9, null]}, "c": {"300 K": [0.12, 1.2, 10, null], "600 K": [0.12, 1.2, 10, null], "900 K": [0.11, 1.1, 9.7, null]}}, "fermi_level_above_the_conduction_band_bottom_eV": {"300 K": [-0.02, 0.07, 0.32, null], "600 K": [-0.1, 0.04, 0.31, null], "900 K": [-0.21, -0.01, 0.3, null]}, "conductivity_mass_in_electron_masses": {"300 K": [0.23, 0.23, 0.27, null], "600 K": [0.24, 0.24, 0.28, null], "900 K": [0.25, 0.25, 0.29, null]}, "seebeck_mass_in_electron_masses": {"300 K": [0.22, 0.22, 0.24, null], "600 K": [0.22, 0.22, 0.24, null], "900 K": [0.23, 0.23, 0.24, null]}, "highest_power_factor_over_relaxation_time_1e10_W_per_m_K2_s": {"300 K": 1.9, "600 K": 5.2, "900 K": 9.3}, "doping_at_that_power_factor_per_cm3": {"300 K": 9e+18, "600 K": 3e+19, "900 K": 5e+19}, "seebeck_coefficient_at_that_power_factor_microvolt_per_K": {"300 K": -130, "600 K": -135, "900 K": -137}, "gap_of_these_bands_eV": 3.47}, "structure": {"cell": {"a": 3.917, "c": 27.898}, "sites": [["Mg", "4e", 0, 0, 0.1925], ["Zn", "2a", 0, 0, 0], ["Zn", "4e", 0, 0, 0.4066], ["Se", "2c", 0, 0.5, 0.25], ["S", "4f", 0, 0.5, 0.0467], ["S", "4f", 0, 0.5, 0.6403]], "relaxed_in": "r²SCAN", "starting_structure": "a calculated one, made by putting other elements into a structure from the Materials Project or the Crystallography Open Database and relaxing it with the learned potential PET-OMat"}, "ground_state": {"method": "r²SCAN", "program": "dft", "energy_above_hull_meV_per_atom": 41, "magnetic_order": "none"}, "notes_on_the_results": {"notes": ["The bands are r²SCAN's, corrected by a fit to HSE06's own levels at 37 k-points. Near the edges the fit misses a point that is left out of it by about 6 meV, on average.", "The bands have a gap of 3.47 eV, against a gap of 2.93 eV in r²SCAN with spin–orbit coupling.", "Within 0.3 eV of their bottom, the conduction bands have minima at Γ (one valley).", "A null Seebeck coefficient at one doping is where the Fermi level would lie over 0.5 eV beyond the gap, which wasn't calculated."]}, "run_times": {"this_property": ["r²SCAN+SOC single point with band energies, 4 runs (10 atoms, 49 k-points): from 12 s (bands at 30 k-points) to 33 s (bands at 77 k-points) on 16 vCPUs (AMD EPYC), summing to 91 s.", "r²SCAN+SOC single point with band energies, 2 runs (10 atoms, 49 k-points): 12 s (bands at 4 k-points) and 20 s (bands at 6 k-points) on 4 vCPUs.", "Gaussian-process model of a hybrid's correction to the bands, 3 runs: 1 to 2 s each on 4 vCPUs (Intel Xeon), summing to 4 s.", "HSE06+SOC single point with band energies, 2 runs (10 atoms, 25 k-points, light settings): 2.8 min (bands at 13 k-points) and 3.4 min (bands at 18 k-points) on 16 vCPUs (AMD EPYC).", "BoltzTraP2, band interpolation and Boltzmann transport (10 atoms, 22 bands, 193 irreducible k-points): 8 s on 4 vCPUs (Intel Xeon).", "BoltzTraP2, band interpolation and search for valleys (10 atoms, 22 bands, 193 irreducible k-points): 4 s on 4 vCPUs (Intel Xeon).", "Together these used 2.1 vCPU-hours."]}}